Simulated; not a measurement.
{"capacitor": "A film of polar (Pca2₁) Hf₀.₅Zr₀.₅O₂ (001), 8 cation planes thick, at the polar bulk's lattice, between RuAl(110) electrodes, with 1/2 O removed and 1/2 N added for each outermost cation at the top face", "model": "It's a periodic stack at 0 K, which starts as one domain with abrupt, coherent interfaces, though the search may move their outermost anions. One slab of the electrode joins the film's top to the next image's bottom, which shorts the capacitor. The cell's area is 79.2 Å², each plane has 6 of the film's cations, and the electrodes are strained onto it. The alloy is one ordered arrangement, with the same composition in every layer, so its gap can differ from a random alloy's. Unless a change is named, the film starts stoichiometric, with each face ending in half of a plane of O, one for each outermost cation. Polarisation is counted from the cubic fluorite's, with every O kept between its two planes of cations.", "method": "Plane-wave PAW DFT in VASP 6.6.1 at 520 eV, with 2 irreducible k-points, Gaussian smearing of 0.15 eV and no spin. For each face the learned potential PET-MAD proposed structures, from a basin-hopping search of the registry and the outermost atoms' places, at one orientation of the electrode. Where it found several low ones, they were ranked by three DFT steps each, in a film of 6 cation planes whose middle was held as in the bulk. The whole stack's atoms and its third cell vector were then relaxed in r²SCAN+rVV10, with PET-MAD proposing the steps. Every other method is a single point on that structure. A barrier is the distance from the Fermi level to the film's band edge, extrapolated to its outermost cations along the straight line of the electrostatic potential at its middle's atoms, whose slope is the field. In a polar (001) fluorite that line is fitted with a tail from each face, which falls to 31% a plane, so its field is the one that the middle would have without the faces' distortions. r²SCAN+rVV10's edges are those of a crystal that repeats the film's middle, on a Γ-centred mesh and without spin–orbit coupling. Each other method's edges are those, moved by its difference from r²SCAN+rVV10 in the bulk. r²SCAN+rVV10, PBEsol, LDA and RPBE, whose gaps are too small, are each self-consistent in the whole stack, as is TASK, whose gap is wider. The values with HSE06's edges keep r²SCAN+rVV10's potential and Fermi level in the stack. The polarisation is the Berry phase of the crystal that repeats the middle, and the displacement field adds the electrons' response to the film's field, by PBEsol's optical permittivity. A layer's offset is null where it lacks a fifth or more of the bulk's anions. A contact is a pair within 1.2 times the sum of its covalent radii, and isn't a bond where anions lie between two metals.", "known_errors": "These ideal interfaces miss our marks against measured ones, which are rough, oxidised and full of defects. Our 52 barriers with HSE06's edges are a mean of 0.6 eV (28%) off, counting three that we couldn't calculate as wholly wrong, and their changes between electrodes 0.47 eV (94%), with 71% of signs right. In GaN the Fermi level always came out too near the valence band, by up to 1.2 eV. In our own tests, HSE06 in the whole stack differed from its edges alone by a mean of 0.15 eV, and by up to 0.7 (25%). An electrode twice as thick moved two stacks' barriers by up to 0.07 eV (3%), and Quantum ESPRESSO matched VASP's PBEsol barriers to a mean of 0.01 eV (under 1%). The barriers' changes on switching also miss our mark. Eight are a mean of 0.7 eV (130%) from measured ones, which is worse than guessing no change. SrRuO₃'s screening length on BaTiO₃ is 2.1 and 3.4 times two measured ones. An electrode twice as thick moved two stacks' changes by 0.05 eV (14 and 10%). The four built-in voltages that we checked against measurements were a mean of 1.3 V (about 190%) off, and two had the wrong sign. These energies have no measured values to be checked against. Faces of nearly the same energy can have very different barriers, and the search can miss a lower one. Between HfO₂, Hf₀.₅Zr₀.₅O₂ and ZrO₂ on one electrode, beyond the usual shift between those films, 30% of the barriers differed by over 0.25 eV (14% of their mean), and the worst by 2.5 eV, which can reverse the change on switching. So such a difference may come from the face that was found, and not from the film or electrode.", "numerical_checks": {"polarised_upwards": "The relaxation took 5 DFT points, and left a largest force of 0.021 eV/Å. With the faces' tails fitted, r²SCAN+rVV10's voltage across the film, as the top's barrier less the bottom's, is 0.03 V, where a plain line gives -0.12. A single point with spin kept some moments, but changed the energy by under 0.005 eV a cell, which is too little to tell whether the stack is magnetic. A finer k-mesh moves PBEsol's barriers by up to 0.004 eV (0.1% of its gap), and the voltage across the film from 0.041 to 0.046 V (by 12%).", "polarised_downwards": "The relaxation took 8 DFT points, and left a largest force of 0.033 eV/Å. With the faces' tails fitted, r²SCAN+rVV10's voltage across the film, as the top's barrier less the bottom's, is -0.01 V, where a plain line gives 0.16. A single point with spin ended with moments of up to 0.29 µB, on Ru, and an energy 0.005 eV a cell lower. A finer k-mesh moves PBEsol's barriers by up to 0.015 eV (0.4% of its gap), and the voltage across the film from -0.020 to -0.005 V. Spin moves r²SCAN+rVV10's barriers by up to 0.003 eV (0.1% of its gap), and the voltage across the film from -0.008 to -0.010 V."}, "the_film's_bulk": {"lattice": "stress-free", "atoms_in_its_cell": 12, "that_cell's_r²SCAN+rVV10_edges_A": [5.245, 5.035, 5.057], "angles_deg": [90.0, 90.0, 90.0], "gaps_eV": {"r²SCAN+rVV10": 4.59, "PBEsol": 4.03, "LDA": 3.97, "RPBE": 4.14, "TASK": 5.33, "HSE06": 5.75}, "the_polar_phase's_r²SCAN+rVV10_polarisation_across_the_film_uC_per_cm2": 54.7, "its_PBEsol_optical_permittivity": 5.22}, "the_electrodes": {"crystal": "CsCl-type RuAl", "face": "RuAl(110)", "r²SCAN+rVV10_bulk_a_b_c_A": [2.981, 2.981, 2.981], "principal_strains_to_fit_the_film_percent": [3.4, 1.6], "atomic_planes": 5, "atoms_in_its_first_plane": {"Al": 6, "Ru": 6}}, "on_switching": {"about": "Each polarity has its own lowest interfaces, so these include any change in their bonding or registry, which a real electrode may not follow. The effective screening length is ε₀ times the barrier's change over the displacement field's, and is negative where that bonding outweighs the imperfect screening.", "the_bottom_electrode": {"electron_barrier_with_the_polarisation_pointing_away_less_towards_it_eV": {"r²SCAN+rVV10": -0.02, "PBEsol": -0.04, "LDA": -0.03, "RPBE": -0.04, "TASK": -0.02, "the_methods_agree_in_sign": "too close to tell", "PBEsol_on_a_finer_k-mesh": -0.04, "r²SCAN+rVV10_with_spin": -0.02}, "r²SCAN+rVV10_effective_screening_length_A": -0.002}, "the_top_electrode": {"electron_barrier_with_the_polarisation_pointing_away_less_towards_it_eV": {"r²SCAN+rVV10": -0.02, "PBEsol": -0.02, "LDA": -0.03, "RPBE": -0.03, "TASK": -0.04, "the_methods_agree_in_sign": "too close to tell", "PBEsol_on_a_finer_k-mesh": -0.01, "r²SCAN+rVV10_with_spin": -0.02}, "r²SCAN+rVV10_effective_screening_length_A": -0.002}, "built-in_voltage_as_the_top's_electron_barrier_less_the_bottom's_interpolated_to_no_displacement_field_V": {"r²SCAN+rVV10": 0.01, "PBEsol": 0.01, "LDA": 0.01, "RPBE": 0.01, "TASK": 0.02, "the_methods_agree_in_sign": "too close to tell"}, "mean_of_the_two_electron_barriers_upwards_less_downwards_eV": {"r²SCAN+rVV10": 0.0, "PBEsol": -0.01, "LDA": 0.0, "RPBE": -0.01, "TASK": 0.01, "the_methods_agree_in_sign": "too close to tell"}, "energy_polarised_upwards_less_downwards_J_per_m2": {"r²SCAN+rVV10": 0.0, "PBEsol": -0.03, "LDA": -0.03, "RPBE": 0.0, "the_methods_agree_in_sign": "too close to tell", "PBEsol_on_a_finer_k-mesh": -0.03, "r²SCAN+rVV10_with_spin": 0.0}, "r²SCAN+rVV10_voltage_on_the_top_electrode_that_would_make_both_equally_stable_to_first_order_V": 0.0}, "what_the_change_does": {"about": "These are against the same capacitor with no change. The changed face was searched afresh, so they include any change in its reconstruction or registry, which can outweigh a small change's own effect. The O goes to O₂ and the N comes from N₂ at 0 K, with no zero-point energy or correction of the molecule's binding.", "without_the_change": "It stays polar, with 100% of the bulk's polarisation across its middle.", "polarised_upwards": {"outcome": "It stays polar, with 100% of the bulk's polarisation across its middle.", "shift_of_the_top's_electron_barrier_eV": {"r²SCAN+rVV10": -0.02, "PBEsol": -0.02, "LDA": -0.02, "RPBE": -0.03, "TASK": -0.01, "the_methods_agree_in_sign": "too close to tell"}, "energy_of_the_change_eV_for_each_atom_replaced": {"r²SCAN+rVV10": 2.48, "PBEsol": 2.25, "LDA": 2.36, "RPBE": 2.34, "the_methods_agree_in_sign": "yes", "PBEsol_on_a_finer_k-mesh": 2.25, "r²SCAN+rVV10_with_spin": 2.49}}, "polarised_downwards": {"outcome": "It stays polar, with 100% of the bulk's polarisation across its middle.", "shift_of_the_top's_electron_barrier_eV": {"r²SCAN+rVV10": 0.0, "PBEsol": 0.02, "LDA": 0.01, "RPBE": 0.0, "TASK": -0.01, "the_methods_agree_in_sign": "too close to tell"}, "energy_of_the_change_eV_for_each_atom_replaced": {"r²SCAN+rVV10": 2.48, "PBEsol": 2.3, "LDA": 2.42, "RPBE": 2.33, "the_methods_agree_in_sign": "yes", "PBEsol_on_a_finer_k-mesh": 2.3, "r²SCAN+rVV10_with_spin": 2.49}}}, "polarised_upwards": {"outcome": "It stays polar, with 100% of the bulk's polarisation across its middle.", "between_the_outermost_cation_planes_A": 17.59, "barriers_at_the_bottom_and_top_eV": {"HSE06's edges on r²SCAN+rVV10's line-up": {"for_electrons": [2.05, 2.08], "for_holes": [3.72, 3.69]}, "r²SCAN+rVV10": {"for_electrons": [1.63, 1.66], "for_holes": [2.98, 2.95]}, "PBEsol": {"for_electrons": [1.38, 1.42], "for_holes": [2.66, 2.62]}, "LDA": {"for_electrons": [1.32, 1.36], "for_holes": [2.67, 2.63]}, "RPBE": {"for_electrons": [1.44, 1.48], "for_holes": [2.72, 2.67]}, "TASK": {"for_electrons": [1.97, 2.02], "for_holes": [3.37, 3.32]}, "PBEsol_on_a_finer_k-mesh": {"for_electrons": [1.38, 1.43], "for_holes": [2.66, 2.61]}}, "upward_field_in_the_film_MV_per_cm": {"r²SCAN+rVV10": 0.2, "PBEsol": 0.2, "LDA": 0.2, "RPBE": 0.3, "TASK": 0.3}, "r²SCAN+rVV10_in_the_middle": {"upward_polarisation_of_its_structure_at_no_field_uC_per_cm2": 54.9, "upward_displacement_field_uC_per_cm2": 55.0, "strain_across_the_film_percent": -0.1}, "r²SCAN+rVV10_cation_planes_from_the_bottom": {"height_A": [0.0, 2.5, 5.04, 7.57, 10.09, 12.62, 15.14, 17.59], "cations'_offset_above_their_layer's_anions_A": [null, 0.28, 0.29, 0.29, 0.29, 0.3, 0.3, null], "that_offset_in_the_bulk_A": [0.29, 0.29, 0.29, 0.29, 0.29, 0.29, 0.29, 0.29], "states_at_the_Fermi_level_per_eV_and_cation": [0.067, 0.0036, 0.00029, 2e-05, 3.3e-05, 0.00044, 0.0054, 0.1], "cations'_mean_Bader_charge_e": [2.49, 2.67, 2.67, 2.67, 2.67, 2.67, 2.66, 2.33]}, "r²SCAN+rVV10_interfaces": {"bottom": {"outermost_cations_to_the_electrode's_first_plane_A": 2.72, "that_plane's_buckling_A": 0.27, "outermost_non-metals'_heights_beyond_those_cations_A": {"O": [1.17, 1.19, 1.2, 1.39, 1.41, 1.56]}, "contacts_from_the_film_to_the_electrode": [{"pair": "O–Al", "per_nm2": 7.6, "shortest_and_mean_A": [1.82, 1.86]}, {"pair": "O–Ru", "per_nm2": 11.4, "shortest_and_mean_A": [2.14, 2.22]}, {"pair": "Zr–Ru", "per_nm2": 6.3, "shortest_and_mean_A": [2.72, 3.26]}, {"pair": "Hf–Ru", "per_nm2": 6.3, "shortest_and_mean_A": [2.77, 3.32]}, {"pair": "Zr–Al", "per_nm2": 2.5, "shortest_and_mean_A": [2.94, 2.97]}, {"pair": "Hf–Al", "per_nm2": 5.0, "shortest_and_mean_A": [3.07, 3.24]}], "Bader_charge_of_the_electrode's_nearer_half_e_per_nm2": 3.96, "outermost_non-metals'_mean_Bader_charges_e": {"O": -1.39}, "search": "PET-MAD relaxed 192 structures, and DFT tried 4. In J/m² over the chosen one they had 0.02, 0.00, 0.06, 0.20 in r²SCAN+rVV10, roughly, and -0.03, 0.00, 0.01, 0.13 on PET-MAD."}, "top": {"outermost_cations_to_the_electrode's_first_plane_A": 2.41, "that_plane's_buckling_A": 0.39, "outermost_non-metals'_heights_beyond_those_cations_A": {"N": [1.03, 1.04, 1.13], "O": [0.25, 0.33, 0.46]}, "contacts_from_the_film_to_the_electrode": [{"pair": "N–Al", "per_nm2": 3.8, "shortest_and_mean_A": [1.93, 1.93]}, {"pair": "O–Al", "per_nm2": 1.3, "shortest_and_mean_A": [1.95, 1.95]}, {"pair": "O–Ru", "per_nm2": 2.5, "shortest_and_mean_A": [2.13, 2.17]}, {"pair": "N–Ru", "per_nm2": 7.6, "shortest_and_mean_A": [2.14, 2.18]}, {"pair": "Zr–Ru", "per_nm2": 8.8, "shortest_and_mean_A": [2.66, 3.11]}, {"pair": "Hf–Ru", "per_nm2": 7.6, "shortest_and_mean_A": [2.68, 2.94]}, {"pair": "Zr–Al", "per_nm2": 6.3, "shortest_and_mean_A": [2.86, 3.14]}, {"pair": "Hf–Al", "per_nm2": 6.3, "shortest_and_mean_A": [2.89, 3.06]}], "Bader_charge_of_the_electrode's_nearer_half_e_per_nm2": 1.53, "outermost_non-metals'_mean_Bader_charges_e": {"N": -1.68, "O": -1.3}, "search": "PET-MAD relaxed 192 structures, and DFT tried 4. In J/m² over the chosen one they had 0.00, 0.05, 0.17, 0.10 in r²SCAN+rVV10, roughly, and 0.00, 0.02, 0.11, 0.11 on PET-MAD."}}, "r²SCAN+rVV10_structure": {"formula": "O93Hf24Zr24N3Al30Ru30", "cell_A": [[5.245, 0.0, 0.0], [0.005, 15.105, 0.0], [-0.439, 5.934, 30.98]], "only_these_atoms_are_printed": "those from 0.7 Å inside the outermost cations' planes to 3.7 Å outside", "atoms_x_y_z_A": "Al 5.07 0.43 -2.89; Al 1.73 2.68 -2.88; Ru 4.15 10.39 -2.73; Al 3.67 12.89 -2.72; Ru 0.66 5.28 -2.72; Al 5.23 7.70 -2.71; Ru 2.52 7.95 -2.71; Ru 1.05 12.83 -2.70; Al 1.50 10.39 -2.68; Ru 2.54 0.20 -2.66; Al 3.24 5.39 -2.64; Ru 4.31 2.89 -2.63; O 0.80 14.75 -1.56; O 4.22 8.55 -1.41; O 0.91 3.45 -1.39; O 1.57 9.25 -1.20; O 3.43 4.21 -1.19; O 3.55 14.00 -1.17; Hf 5.16 4.95 -0.08; Zr 2.52 2.63 -0.04; Hf 5.15 9.96 -0.02; Zr 2.51 7.68 0.00; Zr 2.46 12.61 0.01; Hf 5.01 15.02 0.13; O 3.40 10.98 0.66; O 0.82 6.64 0.67; Zr 2.35 5.16 17.45; Hf 0.29 12.60 17.53; Hf 0.00 2.53 17.61; Zr 2.71 14.93 17.63; Zr 2.82 9.95 17.66; Hf 0.28 7.65 17.69; O 4.70 10.83 17.84; O 4.47 0.74 17.92; O 1.74 1.53 18.05; N 2.02 11.74 18.62; N 0.58 5.65 18.63; N 2.06 8.09 18.72; Ru 1.99 13.62 19.83; Ru 0.27 11.20 19.86; Ru 0.53 3.87 19.87; Ru 2.19 6.25 19.90; Al 1.37 1.21 19.94; Ru 4.00 1.20 19.95; Ru 3.76 8.56 19.95; Al 3.15 3.70 20.09; Al 4.71 6.21 20.11; Al 4.66 13.74 20.16; Al 1.07 8.82 20.21; Al 2.98 11.22 20.22"}}, "polarised_downwards": {"outcome": "It stays polar, with 100% of the bulk's polarisation across its middle.", "between_the_outermost_cation_planes_A": 17.55, "barriers_at_the_bottom_and_top_eV": {"HSE06's edges on r²SCAN+rVV10's line-up": {"for_electrons": [2.07, 2.06], "for_holes": [3.7, 3.71]}, "r²SCAN+rVV10": {"for_electrons": [1.65, 1.64], "for_holes": [2.96, 2.97]}, "PBEsol": {"for_electrons": [1.42, 1.4], "for_holes": [2.62, 2.64]}, "LDA": {"for_electrons": [1.35, 1.33], "for_holes": [2.64, 2.66]}, "RPBE": {"for_electrons": [1.48, 1.45], "for_holes": [2.67, 2.7]}, "TASK": {"for_electrons": [1.99, 1.98], "for_holes": [3.35, 3.36]}, "PBEsol_on_a_finer_k-mesh": {"for_electrons": [1.42, 1.42], "for_holes": [2.62, 2.62]}, "r²SCAN+rVV10_with_spin": {"for_electrons": [1.65, 1.64], "for_holes": [2.96, 2.97]}}, "upward_field_in_the_film_MV_per_cm": {"r²SCAN+rVV10": 0.0, "PBEsol": -0.1, "LDA": -0.1, "RPBE": -0.2, "TASK": -0.1}, "r²SCAN+rVV10_in_the_middle": {"upward_polarisation_of_its_structure_at_no_field_uC_per_cm2": -54.7, "upward_displacement_field_uC_per_cm2": -54.7, "strain_across_the_film_percent": -0.1}, "r²SCAN+rVV10_cation_planes_from_the_bottom": {"height_A": [0.0, 2.42, 4.94, 7.47, 9.99, 12.52, 15.06, 17.55], "cations'_offset_above_their_layer's_anions_A": [null, -0.3, -0.29, -0.29, -0.29, -0.29, -0.28, null], "that_offset_in_the_bulk_A": [-0.29, -0.29, -0.29, -0.29, -0.29, -0.29, -0.29, -0.29], "states_at_the_Fermi_level_per_eV_and_cation": [0.095, 0.0054, 0.00046, 3.9e-05, 2.8e-05, 0.00033, 0.0048, 0.089], "cations'_mean_Bader_charge_e": [2.34, 2.66, 2.67, 2.67, 2.67, 2.67, 2.67, 2.48]}, "r²SCAN+rVV10_interfaces": {"bottom": {"outermost_cations_to_the_electrode's_first_plane_A": 2.43, "that_plane's_buckling_A": 0.52, "outermost_non-metals'_heights_beyond_those_cations_A": {"O": [0.05, 0.15, 0.71, 0.72, 0.76, 0.91]}, "contacts_from_the_film_to_the_electrode": [{"pair": "O–Al", "per_nm2": 5.0, "shortest_and_mean_A": [1.83, 1.91]}, {"pair": "O–Ru", "per_nm2": 7.6, "shortest_and_mean_A": [2.17, 2.33]}, {"pair": "Zr–Ru", "per_nm2": 8.8, "shortest_and_mean_A": [2.51, 3.15]}, {"pair": "Hf–Ru", "per_nm2": 7.6, "shortest_and_mean_A": [2.58, 3.11]}, {"pair": "Zr–Al", "per_nm2": 6.3, "shortest_and_mean_A": [2.79, 3.04]}, {"pair": "Hf–Al", "per_nm2": 6.3, "shortest_and_mean_A": [2.82, 3.18]}], "the_film_is_reconstructed_here": "Its atoms under the outermost cations lie up to 0.7 Å from the bulk's sites.", "Bader_charge_of_the_electrode's_nearer_half_e_per_nm2": 0.52, "outermost_non-metals'_mean_Bader_charges_e": {"O": -1.38}, "search": "PET-MAD relaxed 192 structures, and DFT tried 4. In J/m² over the chosen one they had 0.00, 0.00, 0.08, 0.04 in r²SCAN+rVV10, roughly, and 0.00, 0.00, 0.03, 0.04 on PET-MAD."}, "top": {"outermost_cations_to_the_electrode's_first_plane_A": 2.74, "that_plane's_buckling_A": 0.32, "outermost_non-metals'_heights_beyond_those_cations_A": {"N": [1.44, 1.5, 1.66], "O": [1.19, 1.24, 1.73]}, "contacts_from_the_film_to_the_electrode": [{"pair": "O–Al", "per_nm2": 5.0, "shortest_and_mean_A": [1.85, 1.88]}, {"pair": "N–Al", "per_nm2": 3.8, "shortest_and_mean_A": [1.88, 1.89]}, {"pair": "N–Ru", "per_nm2": 7.6, "shortest_and_mean_A": [2.0, 2.11]}, {"pair": "O–Ru", "per_nm2": 5.0, "shortest_and_mean_A": [2.22, 2.34]}, {"pair": "Zr–Ru", "per_nm2": 5.0, "shortest_and_mean_A": [2.72, 3.16]}, {"pair": "Hf–Ru", "per_nm2": 6.3, "shortest_and_mean_A": [2.76, 3.27]}, {"pair": "Zr–Al", "per_nm2": 2.5, "shortest_and_mean_A": [2.89, 2.98]}, {"pair": "Hf–Al", "per_nm2": 5.0, "shortest_and_mean_A": [3.01, 3.22]}], "Bader_charge_of_the_electrode's_nearer_half_e_per_nm2": 5.11, "outermost_non-metals'_mean_Bader_charges_e": {"N": -1.61, "O": -1.44}, "search": "PET-MAD relaxed 192 structures, and DFT tried 4. In J/m² over the chosen one they had 0.00, 0.02, 0.11, 0.17 in r²SCAN+rVV10, roughly, and 0.00, 0.02, 0.17, 0.18 on PET-MAD."}}, "r²SCAN+rVV10_structure": {"formula": "O93Hf24Zr24N3Al30Ru30", "cell_A": [[5.245, 0.0, 0.0], [0.005, 15.105, 0.0], [-0.386, 1.567, 30.978]], "only_these_atoms_are_printed": "those from 0.7 Å inside the outermost cations' planes to 3.7 Å outside", "atoms_x_y_z_A": "Al 2.27 5.59 -2.70; Al 0.51 3.05 -2.68; Ru 2.97 10.68 -2.65; Al 3.86 0.72 -2.57; Al 3.97 7.97 -2.56; Ru 4.95 12.93 -2.37; Ru 1.42 8.11 -2.35; Ru 3.10 3.18 -2.31; Al 0.33 10.52 -2.28; Al 2.26 13.22 -2.25; Ru 1.27 0.51 -2.21; Ru 4.92 5.52 -2.18; O 4.62 0.62 -0.91; O 3.34 8.17 -0.76; O 3.37 13.35 -0.72; O 0.62 9.32 -0.71; Zr 2.61 10.07 -0.25; O 3.12 3.05 -0.15; Hf 5.14 7.42 -0.06; O 0.47 4.41 -0.05; Zr 2.66 0.13 -0.01; Zr 2.46 4.96 0.02; Hf 5.05 2.46 0.10; Hf 5.23 12.79 0.20; O 4.51 3.45 16.86; O 4.53 8.48 16.87; O 1.82 14.17 16.98; Zr 2.74 7.52 17.42; Hf 0.22 5.15 17.50; Hf 0.14 10.24 17.54; Zr 2.70 12.40 17.58; Hf 0.05 0.04 17.60; Zr 2.81 2.45 17.63; O 1.69 6.19 18.73; O 3.80 10.93 18.78; N 4.48 1.43 18.99; N 1.23 11.41 19.04; N 4.32 5.38 19.20; O 2.84 8.41 19.27; Ru 0.96 1.97 20.11; Ru 2.75 4.62 20.19; Al 3.78 9.70 20.21; Ru 4.54 14.74 20.21; Al 0.07 12.31 20.24; Ru 2.73 12.15 20.29; Al 1.76 7.16 20.30; Al 1.93 14.66 20.30; Ru 1.07 9.69 20.33; Ru 4.45 7.11 20.35; Al 3.48 2.13 20.42; Al 0.16 4.43 20.43"}}, "run_times": ["r²SCAN+rVV10 relaxation of the film's bulk crystal in VASP (12 atoms): 974 s on 32 vCPUs (AMD EPYC).", "r²SCAN+rVV10, PBEsol, LDA, RPBE, TASK band edges of the film's bulk crystal in VASP (12 atoms): 110 s on 32 vCPUs (AMD EPYC).", "HSE06 band edges of the film's bulk crystal in VASP (12 atoms): 2,856 s on 32 vCPUs (AMD EPYC).", "r²SCAN+rVV10 Berry phases and PBEsol optical permittivity of the film's bulk crystal in VASP (12 atoms): 1,084 s on 32 vCPUs (AMD EPYC).", "r²SCAN+rVV10 relaxation of an electrode's bulk crystal in VASP (2 atoms): 301 s on 16 vCPUs (AMD EPYC).", "r²SCAN+rVV10 relaxation and single points of a molecule in VASP, 2 runs (2 atoms): 178 to 313 s each on 16 vCPUs (AMD EPYC).", "search for an interface's structure with the learned potential PET-MAD, 4 runs (132 atoms): 576 to 884 s each on 32 vCPUs (AMD EPYC, Intel Xeon).", "first relaxation of a capacitor with the learned potential PET-MAD, 18 runs (168 to 204 atoms): 17 to 81 s each on 8 vCPUs (AMD EPYC, Intel Xeon).", "r²SCAN+rVV10 relaxation of a capacitor in VASP, with steps from PET-MAD, 18 runs (168 to 204 atoms): 1,442 to 5,950 s each on 32 vCPUs (AMD EPYC, Intel Xeon).", "r²SCAN+rVV10 single point of a capacitor in VASP, with Bader charges by critic2, 3 runs (204 atoms): 1,305 to 2,028 s each on 32 vCPUs (AMD EPYC, Intel Xeon).", "PBEsol, LDA, RPBE single points of a capacitor in VASP, 3 runs (204 atoms): 1,353 to 1,977 s each on 32 vCPUs (AMD EPYC, Intel Xeon).", "PBEsol single point of a capacitor in VASP, 3 runs (204 atoms): 1,155 to 1,376 s each on 32 vCPUs (AMD EPYC, Intel Xeon).", "r²SCAN+rVV10 single point of a capacitor with spin in VASP, 3 runs (204 atoms): 3,005 to 3,690 s each on 32 vCPUs (AMD EPYC, Intel Xeon).", "TASK single point of a capacitor in VASP, 3 runs (204 atoms): 1,409 to 1,861 s each on 32 vCPUs (AMD EPYC).", "r²SCAN+rVV10 band edges and Berry phase of a crystal that repeats the film's middle in VASP, 3 runs (12 atoms): 78 to 117 s each on 32 vCPUs (AMD EPYC, Intel Xeon)."]}